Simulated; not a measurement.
{"formula": "Y2BiS", "space_group": "R-3m", "property": "optical response and colour of a metal", "method": {"name": "r²SCAN+rVV10", "program": "dft", "known_error": "In our tests on 21 metals, its reflectance near 633 nm missed the measured one by 4 percentage points in the median, but by 19 to 28 in copper, TiN and AuAl₂, and in an earlier test by 38 in VN."}, "notes": ["The spectrum is that of independent particles, without local fields or spin–orbit coupling. The free electrons' damping isn't calculated, but taken as 0.1 eV. The transitions between bands are smeared by 0.1 eV, and their lifetimes, which would smooth peaks and dips, are left out.", "A reflectance is a flat surface's at normal incidence, and the colour is that of its mirror reflection in daylight. They and ε are means over polarisations. The film is free-standing and has that mean ε, and the sunlight is AM1.5G. The sphere is far smaller than the wavelength, and a value for a range is a mean over photon energy. The dip is the lowest clear local minimum from 390 to 750 nm, and its place is only rough.", "The lowest plasmon is taken as the first energy at which ε₁ rises through zero with an ε₂ under 2, or under 5 if that zero is sharp. The strongest peak of energy loss can lie far higher. Over 8 eV ε₁ often grazes zero, so the plasmon can be many eV wide, and another zero could have counted. Its energy hasn't been tested against measurement."], "values": {"unscreened_plasma_energy_of_free_electrons_eV": 3.71, "least_unscreened_plasma_energy_over_polarisations_eV": 3.12, "polarisation_of_plasmon_and_onset": "across c", "lowest_plasmon_eV": 15.71, "interband_onset_eV": 0.44, "reflectance_percent": {"450 nm": 39, "550 nm": 32, "633 nm": 31, "650 nm": 31}, "permittivity_at_633_nm": {"ε1": 4.7, "ε2": 8.2}, "dip_in_reflectance": {"wavelength_nm": 610, "reflectance_percent": 31}, "interband_ε2": {"0.5 eV": 2.2, "0.75 eV": 13, "1 eV": 12, "1.25 eV": 9.0, "1.5 eV": 14, "2 eV": 7.9, "3 eV": 12, "5 eV": 7.8}, "colour_CIELAB": {"L*": 64, "a*": 2, "b*": -8, "C*": 8}, "sunlight_absorbed_by_an_opaque_piece_percent": 58, "daylight_through_a_10_nm_film_percent": 45, "width_of_hyperbolic_range_eV": 0.0, "absorption_of_a_small_sphere_in_water_um2_per_um3": {"400 to 700 nm": 14, "700 to 1350 nm": 9.8}, "mean_interband_ε2_from_800_to_2500_nm": 11}, "structure": {"cell": {"a": 4.153, "c": 20.651}, "sites": [["Y", "6c", 0, 0, 0.2397], ["Bi", "3a", 0, 0, 0], ["S", "3b", 0, 0, 0.5]], "relaxed_in": "r²SCAN+rVV10", "starting_structure": "a calculated one from the Alexandria database"}, "ground_state": {"method": "r²SCAN+rVV10", "program": "dft", "energy_above_hull_meV_per_atom": 80, "magnetic_order": "none"}, "notes_on_the_results": {"notes": ["The free electrons' plasma energy is 3.71 eV (4.0 across c and 3.1 along c). The plasmon is given for light polarised across c, where the crystal conducts best. That polarisation's ε₁ first rises through zero at 1.66 eV, but with an ε₂ of 7.1 that is too damped to count as a plasmon. The lowest zero that is sharp, or has little loss, is the plasmon at 15.71 eV.", "Up to 8 eV, the mean ε₂ of the transitions between bands has local peaks of 14 at 0.9 eV, 14 at 1.5 eV, 12 at 2.9 eV and 8.3 at 5.6 eV. For light polarised across c, the ε₂ of the transitions between bands first reaches 1 at 0.44 eV. A clear window, in which it stays under 1 just above the plasmon, is looked for only where the plasmon lies under 5 eV.", "At 633 nm, by axis, ε is 3.6 + 5.5i across c and 6.8 + 13i along c. Depending on the polarisation, it reflects 26% across c and 42% along c, a contrast of 16 points.", "Between 0.5 and 5 eV, a small sphere of it in water absorbs with its most prominent peak at 1.68 eV, where its cross-section for each volume is 16 μm² per μm³ and ε is 0.21 + 6.9i for the polarisation that absorbs most. By 5 eV that cross-section has risen further, to 45. The sphere's plasmon needs ε₁ near −3.5 and a small ε₂.", "From 0.72 eV to 1.66 eV, ε₁ is negative for one polarisation and positive for another, and that is the widest of several such stretches. But to count as hyperbolic it has to be larger in size than ε₂ in both, and no such range is 0.05 eV wide. Within that stretch it comes nearest at 1.04 eV, where ε is −6.6 + 16i across c and 12 + 3.2i along c."]}, "run_times": {"this_property": ["r²SCAN+rVV10 single point with independent-particle optics (4 atoms, 784 k-points, 61 bands, k·p interpolation between the k-points): 26 s on 4 vCPUs (AMD EPYC)."]}}